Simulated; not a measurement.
{"formula": "Mg3Rh2Zn4", "space_group": "C2/m", "property": "plasma frequency and Fermi velocity", "method": {"name": "r²SCAN", "program": "The DFT code and BoltzTraP2 26.3.1", "known_error": "In our tests on 28 metals, its plasma frequencies missed the measured ones by 13% in the median and were mostly too high, most of all in the magnets Fe and FeSn, at 1.7 and 2.6 times the measured."}, "notes": ["BoltzTraP2 interpolated the bands from 1214 irreducible k-points. The sums over the Fermi surface are at 300 K, without spin–orbit coupling. The plasma frequency is Drude's, unscreened. All electrons are taken to have one mean free path λ, which isn't calculated. Correlations that make electrons heavier are left out."], "structure": {"cell": {"a": 8.97, "b": 3.872, "c": 8.292, "beta": 111.71}, "sites": [["Mg", "2a", 0, 0, 0], ["Mg", "4i", 0.3212, 0, 0.4287], ["Rh", "4i", 0.3475, 0, 0.7861], ["Zn", "4i", 0.0115, 0, 0.6778], ["Zn", "4i", 0.3304, 0, 0.107]], "relaxed_in": "r²SCAN", "starting_structure": "a calculated one from the Alexandria database"}, "values": {"plasma_frequency_eV": 4.77, "rms_fermi_velocity_1e5_m_per_s": 6.2, "resistivity_times_mean_free_path_1e-16_ohm_m2": 14.2, "lowest_plasma_frequency_eV": 4.48, "highest_plasma_frequency_eV": 5.2, "resistivity_times_mean_free_path_along_best_axis_1e-16_ohm_m2": 12.7, "resistivity_times_mean_free_path_along_worst_axis_1e-16_ohm_m2": 15.9}, "ground_state": {"method": "r²SCAN", "program": "dft", "energy_above_hull_meV_per_atom": 63, "magnetic_order": "none"}, "notes_on_the_results": {"notes": ["The plasma frequency is 5.20 eV along b, 4.59 at 4° from c and 4.48 at 4° from the normal to the bc plane, with a root mean square of 4.77. On their own k-mesh, these sums have 0.34 states per eV and atom at the Fermi level.", "The resistivity times λ is 12.7 × 10⁻¹⁶ Ω m² along b, 14.5 at 9° from [10−1] and 15.9 at 14° from [101], with a harmonic mean of 14.2."]}, "run_times": {"this_property": ["r²SCAN single point with band energies, 5 runs (9 atoms, 320 k-points): from 10 s (bands at 164 k-points) to 22 s (bands at 1,214 k-points) on 16 vCPUs (AMD EPYC), summing to 72 s.", "BoltzTraP2, band interpolation and Boltzmann transport, 3 runs (9 atoms, 5 bands): from 6 s (164 irreducible k-points) to 10 s (1,214 irreducible k-points) on 4 vCPUs (AMD EPYC), summing to 23 s.", "Together these used 21 vCPU-minutes."]}}